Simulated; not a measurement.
{"formula": "LuPd", "space_group": "Pm-3m", "property": "relaxed structure and ground state", "method": {"name": "PBE", "program": "VASP 6.6.1", "in_general": "The crystal is relaxed with density functional theory in VASP, a plane-wave PAW code, using PBE, a GGA functional, with spin. DFT starts from a learned potential's guess (PET-MAD or PET-OMat) where that lies near the starting structure, and from the starting structure too where the guess goes far. A few collinear magnetic orders are tried wherever a moment survives, and the relaxation keeps the starting symmetry unless such an order lowers it. All this is at 0 K, for perfectly ordered crystals, without zero-point energy, spin–orbit coupling, a Hubbard U or long-range dispersion forces. VASP gives the energies, forces and stresses, and our own optimiser moves the atoms and the cell, with the stress corrected for the finite cutoff."}, "values": {"volume_Å3_per_atom": 20.54, "density_g_per_cm3": 11.37, "formation_energy_eV_per_atom": -0.907, "band_gap_eV": 0.0, "magnetic_order": "none"}, "structure": {"cell": {"a": 3.45}, "sites": [["Lu", "1a", 0, 0, 0], ["Pd", "1b", 0.5, 0.5, 0.5]], "relaxed_in": "PBE", "starting_structure": "a measured one from the Crystallography Open Database", "before_relaxation": {"space_group": "Pm-3m", "cell": {"a": 3.422}, "sites": [["Lu", "1a", 0, 0, 0], ["Pd", "1b", 0.5, 0.5, 0.5]]}}, "measured": ["Measured at an unlisted temperature: a = 3.422 Å (Walter and Wohlleben, Physical Review B 35, 3576, 1987; COD 1523057). The relaxed volume is 2.5% larger."], "notes_on_the_results": {"notes": ["Relaxed LuPd: space group Pm-3m, 2 atoms in the primitive cell, 20.54 Å³ per atom, 11.37 g/cm³", "Neighbours: Lu has 8 Pd at 2.99 Å and 6 Lu at 3.45 Å. Pd has 8 Lu at 2.99 Å and 6 Pd at 3.45 Å.", "Formation energy: −0.907 eV per atom, from hcp Lu (space group P6_3/mmc) and fcc Pd (space group Fm-3m, ferromagnetic in PBE, unlike the real metal).", "Magnetism: no moments. No lower state came from starting with parallel spins.", "Band gap (PBE): none, so it is a metal. The density of states at the Fermi level, averaged over about 0.1 eV, is 0.58 per eV per atom."]}, "run_times": {"this_calculation": ["VASP, PBE single point, 3 runs (2 atoms, light settings): from 9 s (11×11×11 k-mesh) to 14 s (11×11×11 k-mesh, spin-polarised) on 16 vCPUs (AMD EPYC), summing to 34 s.", "The learned potential PET-OMat, finite-difference Hessian to precondition DFT's relaxation, 2 runs (2 atoms): 7 to 8 s each on 4 vCPUs (AMD EPYC).", "VASP, PBE relaxation, 2 runs (2 atoms, 2 steps): 21 s (1,372 k-points) and 22 s (2,916 k-points) on 16 vCPUs (AMD EPYC).", "VASP, PBE single point with band energies (2 atoms, 1,024 k-points, bands at 118 k-points): 20 s on 16 vCPUs (AMD EPYC).", "Together these used 27 vCPU-minutes."]}}